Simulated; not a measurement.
{"formula": "Na5TlBr6", "space_group": "C2/m", "property": "refractive index and optical absorption", "method": {"name": "r²SCAN+rVV10 by independent particles, moved to HSE06's gap, without excitons, local fields, phonons or spin–orbit coupling", "program": "dft", "known_error": "In our tests on 54 crystals with direct gaps over 1.2 eV, it missed the refractive index measured below the gap by 3% on average, while Abbe numbers were about a quarter too high, and absorption near the edge was often only half the measured."}, "notes": ["If p, d or f levels of Tl form a band edge, spin–orbit coupling mixes them, which can shrink the spread between polarisations.", "The onsets share the error of HSE06's gap. In our tests on ten halides of Tl or Pb, HSE06 without spin–orbit coupling missed the measured gap by 0.3 eV on average, either way.", "In our tests on five halides of Tl or Pb, HSE06's gap with the coupling was 0.4 to 1.0 eV narrower than the measured one.", "Coordinates of k are in the reciprocal axes of the conventional cell.", "The remaining notes are on the crystal's structure and ground state.", "Without spin–orbit coupling, the gap in r²SCAN+rVV10 of a halide of Tl or Pb is typically about 10% too narrow.", "With spin–orbit coupling a gap in r²SCAN+rVV10 is usually too narrow, so it needn't be nearer the real one than the gap without."], "caution": "Some of these results are doubtful; see the notes after them.", "structure": {"cell": {"a": 7.422, "b": 12.836, "c": 7.391, "beta": 109.68}, "sites": [["Na", "2a", 0, 0, 0], ["Na", "4g", 0, 0.3384, 0], ["Na", "4h", 0, 0.1681, 0.5], ["Tl", "2d", 0, 0.5, 0.5], ["Br", "4i", 0.2343, 0, 0.7641], ["Br", "8j", 0.2346, 0.1776, 0.2404]], "relaxed_in": "r²SCAN+rVV10", "starting_structure": "a calculated one from the Alexandria database"}, "values": {"refractive_index_at_long_wavelengths": 1.8, "electronic_permittivity": 3.25, "refractive_index_at_589_nm": 1.85, "birefringence_at_long_wavelengths": 0.006, "birefringence_at_589_nm": 0.007, "abbe_number": 26, "onset_of_direct_absorption_at_1_per_μm_eV": 4.72, "onset_above_band_gap_eV": 0.05, "onset_of_direct_absorption_at_10_per_μm_eV": 5.1, "direct_absorption_at_589_nm_per_μm": 0, "efficiency_of_an_ideal_solar_cell_0.5_μm_thick_by_direct_absorption_percent": 0.0}, "ground_state": {"method": "r²SCAN+rVV10", "program": "dft", "energy_above_hull_meV_per_atom": 25, "magnetic_order": "none"}, "notes_on_the_results": {"notes": ["Every transition is moved up by 0.44 eV, which makes the least direct gap 4.69 eV, as in HSE06. The band gap in HSE06 is 4.67 eV, and without phonons nothing is absorbed between the two.", "The transition across r²SCAN+rVV10's least direct gap, at the zone-boundary point k = (0, 0, 0.5), is allowed: its Kane energy 2|p|²/m is 1.13 eV, as a mean over polarisations.", "Some polarisation reaches 1 per μm at 4.69 eV, and at 5.01 eV all of them do, a spread of 0.32 eV. The first polarisation lies perpendicular to the ab plane and the last along b, 90° apart.", "Up to 12 eV, the mean ε₂, smoothed by 0.1 eV, has peaks of 4.4 at 6.9 eV and 5.2 at 9.3 eV.", "Spin–orbit coupling, which is left out, narrows the least direct gap by 0.23 eV, and may move the onsets by as much."]}, "run_times": {"this_property": ["HSE06 single point with band energies (12 atoms, 3×3×3 k-mesh, bands at 8 k-points): 21 s on 16 vCPUs (Intel Xeon).", "r²SCAN+rVV10 single point with independent-particle optics (12 atoms, 60 k-points, 30-point k-mesh for the optics, 110 bands, k·p interpolation between the k-points): 63 s on 4 vCPUs (Intel Xeon).", "r²SCAN+rVV10 single point with independent-particle optics (12 atoms, 60 k-points, 1 k-point for the optics, 30 empty bands): 27 s on 4 vCPUs (Intel Xeon).", "Together these used 12 vCPU-minutes."]}}